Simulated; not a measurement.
{"formula": "VZn2Ga", "space_group": "P4/mmm", "property": "relaxed structure and formation energy", "method": {"name": "r²SCAN", "program": "dft", "known_error": "On magnetic metals in our tests, it missed measured formation enthalpies by 0.08 eV per atom and volumes by 2% on average. Its competing phases and elements may have used any of our builds. Put on one zero, their energies agreed within 0.13 meV per atom in nine of ten, but about one magnetic run in fifty ended in another state."}, "notes": ["A learned potential took the relaxation's first steps, and DFT finished it. No distortion of lower symmetry was looked for, except any that an order of spins or orbitals brings, so the crystal may be unstable against one.", "The hull is built from a list of measured and predicted phases of these elements, in the same method. Most of those were relaxed by a learned potential and then loosely by DFT, which in a few left the potential's cell as it was.", "In our tests the cohesive energies of 22 transition metals missed by 0.4 eV per atom on average, and a compound carries its elements' errors in proportion.", "The states at the Fermi level are averaged over about 0.1 eV.", "The formation energy is relative to bcc V, hcp Zn and α-Ga.", "Our list of phases has no other structure of this formula, so none was compared."], "caution": "Some of these results are doubtful; see the notes after them.", "values": {"formation_energy_eV_per_atom": -0.181, "energy_above_hull_meV_per_atom": 0, "cohesive_energy_eV_per_atom": 2.79, "band_gap_eV": 0.0, "states_at_fermi_level_per_eV_per_atom": 0.24, "unenhanced_sommerfeld_coefficient_mJ_per_K2_per_mol_of_atoms": 0.56, "density_g_per_cm3": 7.52, "volume_Å3_per_atom": 13.88, "magnetic_order": "antiferromagnetic", "kind_of_order_is_decided_in_this_method": true, "net_moment_μB_per_formula_unit": 0.0, "dimensions_of_bonding": 3, "is_polar": false, "nearest_neighbours_Å": {"V–Ga": 2.66, "Zn–Zn": 2.66}, "neighbours": {"V": "4 Ga at 2.66 Å and 8 Zn at 2.72 Å [cuboctahedron]", "Zn": "4 Zn at 2.66 Å, 4 V at 2.72 Å and 4 Ga at 2.72 Å [cuboctahedron]", "Ga": "4 V at 2.66 Å and 8 Zn at 2.72 Å [cuboctahedron]"}, "shortest_distances_of_other_pairs_Å": {"V–V": 3.77, "Ga–Ga": 3.77}, "lowest_mixture_of_other_formulas": [{"formula": "VZn3", "space_group": "Pm-3m", "share_of_atoms": 0.6, "formation_energy_eV_per_atom": -0.106, "structure_is_from": "the Materials Project"}, {"formula": "V2Ga5", "space_group": "P4/mbm", "share_of_atoms": 0.35, "formation_energy_eV_per_atom": -0.305, "structure_is_from": "the Materials Project"}, {"formula": "Zn", "share_of_atoms": 0.05}], "energy_above_that_mixture_meV_per_atom": -10}, "structure": {"cell": {"a": 3.766, "c": 3.915}, "sites": [["V", "1a", 0, 0, 0], ["Zn", "2e", 0, 0.5, 0.5], ["Ga", "1c", 0.5, 0.5, 0]], "relaxed_in": "r²SCAN", "before_relaxation": {"source": "a calculated one from the Alexandria database", "space_group": "P4/mmm", "cell": {"a": 3.791, "c": 3.933}, "sites": [["V", "1a", 0, 0, 0], ["Zn", "2e", 0, 0.5, 0.5], ["Ga", "1c", 0.5, 0.5, 0]]}}, "notes_on_the_results": {"notes": ["The relaxed crystal is itself among the listed phases, one from Alexandria.", "Only some starts reach its moments, and DFT often gives such a metal moments that the real one lacks, so this one's may not be real.", "In its magnetic order, a distortion strains the crystal by up to 0.7%, which is averaged out in the structure that is given.", "Its electrons could fill whole bands, but these overlap the next by at least 0.93 eV."]}, "run_times": {"relaxation_and_ground_state": ["The learned potential PET-OMat, first guess at the structure, which DFT may not use (4 atoms): 7 s on 4 vCPUs (Intel Xeon).", "r²SCAN single point, 14 runs: from 4 s (4 atoms, 588 k-points, light settings) to 15 s (8 atoms, 320 k-points, spin-polarised, light settings) on 4 vCPUs (AMD EPYC), summing to 1.9 min.", "r²SCAN single point (8 atoms, 800 k-points, spin-polarised): 10 s on 16 vCPUs (AMD EPYC).", "r²SCAN relaxation, 4 runs (4 atoms, spin-polarised): from 18 s (686 k-points, 5 steps) to 22 s (640 k-points, 6 steps) on 4 vCPUs (AMD EPYC), summing to 79 s.", "r²SCAN relaxation, 2 runs: 11 s (4 atoms, 3,718 k-points, 4 steps) and 13 s (8 atoms, 350 k-points, spin-polarised, 5 steps) on 16 vCPUs (AMD EPYC).", "r²SCAN single point with band energies (8 atoms, 800 k-points, bands at 322 k-points, spin-polarised): 14 s on 16 vCPUs (Intel Xeon).", "Together these used 26 vCPU-minutes."]}}